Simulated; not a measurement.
{"formula": "Rb2AgRuBr6", "space_group": "C2/m", "property": "band gap", "method": {"name": "HSE06, without phonons or spin–orbit coupling", "program": "dft", "known_error": "In our one test on a magnet of a 4d or 5d metal HSE06's gap was about 2 eV wider than the measured one, and in 44 magnetic insulators of 3d metals it missed by 0.7 eV on average."}, "notes": ["Whether the gap is direct is judged in the zone of the magnetic cell, which is twice as large as the crystal's primitive cell and folds its bands.", "An atomic sphere holds only a third to three quarters of a 4d or 5d ion's spin.", "The remaining notes are on the crystal's structure and ground state.", "r²SCAN+rVV10 can choose the wrong magnetic order, or give one to a crystal that really has none."], "caution": "The crystal's structure or ground state is in some doubt; see the notes after the results.", "values": {"band_gap_eV": 1.88, "gap_type": "indirect, but nearly direct", "least_direct_gap_eV": 1.9, "sizes_of_the_largest_moments_within_atomic_spheres_μB": {"Ru": 0.81}}, "structure": {"cell": {"a": 12.351, "b": 7.291, "c": 6.865, "beta": 100.67}, "sites": [["Rb", "4i", 0.3311, 0, 0.2548], ["Ag", "2a", 0, 0, 0], ["Ru", "2c", 0, 0, 0.5], ["Br", "4i", 0.1672, 0, 0.7807], ["Br", "8j", 0.0865, 0.2445, 0.3177]], "relaxed_in": "r²SCAN+rVV10", "starting_structure": "a calculated one, made by putting other elements into a structure from the Materials Project or the Crystallography Open Database and relaxing it with the learned potential PET-OMat"}, "ground_state": {"method": "r²SCAN+rVV10", "program": "dft", "energy_above_hull_meV_per_atom": 23, "band_gap_eV": 0.56, "magnetic_order": "antiferromagnetic"}, "notes_on_the_results": {"notes": ["The remaining notes are on the crystal's structure and ground state.", "The crystal's relaxation began in space group P-3m1 with 10 atoms in the primitive cell, and didn't keep that symmetry.", "The ground state leaves out spin–orbit coupling, which is strong on Ru, and can change or remove the moments, and with them the order and any gap."]}, "run_times": {"this_property": ["HSE06 single point with band energies (20 atoms, 12 k-points, bands at 7 k-points, spin-polarised): 2.6 min on 32 vCPUs (Intel Xeon).", "PBEsol+U single point (20 atoms, 6 k-points, spin-polarised): 30 s on 4 vCPUs (Intel Xeon).", "PBEsol+U single point (20 atoms, 6 k-points, spin-polarised): 5 s on 16 vCPUs (Intel Xeon).", "PBEsol+U search for the lowest filling of the orbitals (20 atoms, 6 k-points, spin-polarised, light settings): 2.1 min on 4 vCPUs (Intel Xeon).", "HSE06 single point with band energies (20 atoms, 12 k-points, bands at 7 k-points, spin-polarised): 14 min on 32 vCPUs (Intel Xeon).", "Together these used 9.2 vCPU-hours."]}}